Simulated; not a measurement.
{"formula": "Cu2HgSnSe4", "space_group": "Pmn2_1", "property": "plasma frequency and Fermi velocity", "method": {"name": "r²SCAN+rVV10", "program": "The DFT code and BoltzTraP2 26.3.1", "known_error": "In our tests on 28 metals, its plasma frequencies missed the measured ones by 13% in the median and were mostly too high, most of all in the magnets Fe and FeSn, at 1.7 and 2.6 times the measured."}, "notes": ["The remaining notes are on the crystal's structure and ground state.", "r²SCAN+rVV10 puts Cu's and Ag's filled d levels too high, so such a compound's gap is typically 0.6 to 1.1 eV too narrow, and can close."], "caution": "Some of these results are doubtful; see the notes after them.", "values": {"plasma_frequency_eV": null, "rms_fermi_velocity_1e5_m_per_s": null, "resistivity_times_mean_free_path_1e-16_ohm_m2": null}, "structure": {"cell": {"a": 8.212, "b": 7.027, "c": 6.734}, "sites": [["Cu", "4b", 0.2496, 0.1656, 0], ["Hg", "2a", 0, 0.3434, 0.4963], ["Sn", "2a", 0, 0.6696, 0.0016], ["Se", "2a", 0, 0.3152, 0.1011], ["Se", "2a", 0, 0.7033, 0.6192], ["Se", "4b", 0.2453, 0.8516, 0.1437]], "relaxed_in": "r²SCAN+rVV10", "starting_structure": "a calculated one from the Open Quantum Materials Database"}, "ground_state": {"method": "r²SCAN+rVV10", "program": "dft", "energy_above_hull_meV_per_atom": 12, "magnetic_order": "none"}, "notes_on_the_results": {"notes": ["BoltzTraP2 interpolated the bands from 12096 irreducible k-points. The sums over the Fermi surface are at 300 K, without spin–orbit coupling. The plasma frequency is Drude's, unscreened. All electrons are taken to have one mean free path λ, which isn't calculated. Correlations that make electrons heavier are left out. The figures below failed a check, so they are only a guide, and aren't given as values.", "The plasma frequency is 0.22 eV along b, 0.21 along c and 0.21 along a, with a root mean square of 0.21. The root-mean-square velocity is 3.10 × 10⁵ m/s. On their own k-mesh, these sums have 0.004 states per eV and atom at the Fermi level.", "The resistivity times λ is 4100 × 10⁻¹⁶ Ω m² along a, 4400 along b and 5000 along c, with a harmonic mean of 4500. A product of over 999 isn't given as a value, since it is only rough, and the k-mesh's noise can make it far too low.", "With under 0.02 states per eV and atom at the Fermi level the sums are unsure, since the k-meshes may miss or misjudge such small pockets of carriers. The valence and conduction bands overlap by next to nothing, if at all, so the number of carriers depends strongly on the temperature.", "The remaining notes are on the crystal's structure and ground state.", "Another structure of this formula, a measured one (COD 1531986) in space group I-42m, lies 6 meV per atom below the crystal."]}, "run_times": {"this_property": ["r²SCAN+rVV10 single point with band energies, 29 runs (16 atoms, 120 k-points): from 36 s (bands at 45 k-points) to 4.0 min (bands at 1,008 k-points) on 16 vCPUs (AMD EPYC), summing to 76 min.", "BoltzTraP2, band interpolation and Boltzmann transport, 5 runs (16 atoms, 5 bands): from 3 s (45 irreducible k-points) to 16 s (1,680 irreducible k-points) on 4 vCPUs (AMD EPYC), summing to 28 s.", "BoltzTraP2, band interpolation and Boltzmann transport, 2 runs (16 atoms, 5 bands): 65 s (4,354 irreducible k-points) and 9.6 min (12,096 irreducible k-points) on 32 vCPUs.", "Together these used 26 vCPU-hours."]}}